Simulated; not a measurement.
{"material": "amorphous As₂₀Se₈₀", "family": "selector and phase-change alloys", "design": {"base": "Se", "second": "As", "second_percent": 20, "third": null, "third_percent": 0, "fourth": null, "fourth_percent": 0}, "nominal_atomic_percent": {"As": 20.0, "Se": 80.0}, "method": "A learned potential (a NEP) cooled 6 melts of about 100 atoms (starting temperature 1200 K) at 0.7 K/ps, under 0.3 GPa, and another, PET-MAD, annealed them. r²SCAN+rVV10 then relaxed each glass's atoms and volume at 0 K. The melts were cooled under a load, which was chosen to bring six trial glasses near their measured densities. So fast a quench leaves more disorder than a real glass has, and the composition may really crystallise or unmix. VASP then calculated the cells in r²SCAN+rVV10 at one k-point, without spin. A cell counts as relaxed if no force is over 0.15 eV/Å. A learned potential proposes how the ions follow a strain or a field, and directions in which it slides are pinned. That can leave one cell's modulus a fifth too high. The moduli are Voigt's averages, an upper bound. Neighbours are counted within 0.4 Å of the sum of their covalent radii but not across four-membered rings, and their means are over the atoms. The mean bond length averages each kind of bond's median. The formation energy is from the elements' crystals and molecules, whose runs had their own cutoff and k-meshes, with no correction. The electrons' responses are plain r²SCAN's. The spectrum is of independent electrons on a finer mesh, with the empty bands raised by HSE06's shift. Tauc's line is fitted where α is 100,000 to 400,000 per cm. The index is at 1550 nm, from that spectrum alone. The index leaves out the defects' absorption, below the Tauc gap or under 0.25 eV in r²SCAN. A nearly gapless cell's index can be a fifth from the others'.", "check_against_measurements": {"summary": "Against measurements on chalcogenide films and glasses, this method's mean error, and its root-mean-square error in a change, were: density 3% low and 4% (32 cases, and 1 with no value); Young's modulus 14% low and 20% (32 cases); index 7% high and 11% (18 cases); dielectric constant κ 4% high and 24% (8 cases, and 2 with no value); Tauc gap 22% low and 29% (27 cases). Over amorphous materials of all sorts, they were 1% high and 2% for 50 bond lengths, and 1% high and 13% for 53 coordination numbers. Between like materials the Tauc gap did no better than predicting no change. There were too few cases to judge dielectric constant κ. No formation energy or thermal conductivity was compared.", "properties": {"density": {"bar": "met", "least_change_taken_as_resolved": "10%"}, "Young's modulus": {"bar": "missed, with an error in a change of 20%, against a bar of 13% and 44% for predicting no change", "least_change_taken_as_resolved": "22%"}, "refractive index": {"bar": "missed, with an error in a change of 11%, against a bar of 3.5% and 22% for predicting no change", "least_change_taken_as_resolved": "13%"}, "mean bond length": {"bar": "missed, with an error in a change of 2.7% among films, against a bar of 2% and 22% for predicting no change", "least_change_taken_as_resolved": "4%"}, "mean coordination number": {"bar": "missed, with an error in a change of 13% (15% among films), against a bar of 10% and 69% for predicting no change", "least_change_taken_as_resolved": "17%"}}, "failed": {"Tauc gap, between like materials": "an error in a change of 29%, against a bar of 9% and 24% for predicting no change"}}, "remarks": ["Tauc's line is fitted to the cells' mean r²SCAN spectrum of independent electrons, raised by that much, where α is 100,000 to 400,000 cm⁻¹."], "density_g_per_cm3": {"mean": 4.279, "standard_error": 0.018, "cells": 6}, "youngs_modulus_gpa": {"mean": 12.311, "standard_error": 0.371, "cells": 6}, "refractive_index": {"mean": 2.728, "standard_error": 0.01, "cells": 4}, "static_dielectric_constant": {"mean": 9.562, "standard_error": 0.299, "cells": 4}, "tauc_gap_ev": {"mean": 1.523, "standard_error": 0.04, "cells": 4}, "mean_coordination": {"mean": 2.2, "standard_error": 0.005, "cells": 6}, "mean_bond_length_angstrom": {"mean": 2.396, "standard_error": 0.002, "cells": 6}, "formation_energy_ev_per_atom": {"mean": 0.031, "standard_error": 0.002, "cells": 6}, "reuss_lower_bound_on_youngs_modulus_gpa": 10.898, "neighbours": {"As": {"Se": {"number": 3.0, "median_distance_angstrom": 2.43}}, "Se": {"As": {"number": 0.75, "median_distance_angstrom": 2.43}, "Se": {"number": 1.25, "median_distance_angstrom": 2.355}}}, "spectrum": {"note": "Near and below the gap it includes the defect states that so fast a quench leaves.", "photon_energy_ev": [0.5, 1.0, 1.5, 2.0, 2.5, 3.0, 3.5, 4.0, 4.5], "epsilon_2": [0.0, 0.0, 0.141, 1.356, 4.67, 6.938, 8.371, 9.035, 8.605]}, "notes_on_the_results": {"remarks": ["HSE06's highest filled and lowest empty levels at Γ, which may be a defect's, lie 1.75, 1.17, 1.80, 1.74 eV apart in the cells. It puts the six levels on each side of the gap 0.58 eV further apart, on average, than r²SCAN does.", "The cells' own indices are 2.740, 2.742, 2.733, 2.697, and those cells' mean density is 4.292 g/cm³."]}, "run_times": ["melt and quench on a learned NEP in LAMMPS, and an anneal on PET-MAD-S 1.6, 6 runs (100 atoms): 1,060 to 1,112 s each on 4 vCPUs (AMD EPYC).", "r²SCAN+rVV10 relaxation in VASP, 6 runs (100 atoms): 702 to 1,807 s each on 16 vCPUs (AMD EPYC).", "r²SCAN response to a field in VASP, 4 runs (100 atoms): 1,516 to 2,771 s each on 16 vCPUs (AMD EPYC).", "r²SCAN+rVV10 force constants in VASP, 4 runs (100 atoms): 641 to 797 s each on 16 vCPUs (AMD EPYC, Intel Xeon).", "r²SCAN+rVV10 elastic constants in VASP, 6 runs (100 atoms): 670 to 1,295 s each on 16 vCPUs (AMD EPYC, Intel Xeon).", "HSE06 levels in VASP, 4 runs (100 atoms): 217 to 262 s each on 16 vCPUs (AMD EPYC).", "r²SCAN optical spectrum in VASP, 4 runs (100 atoms): 428 to 888 s each on 16 vCPUs (AMD EPYC)."]}